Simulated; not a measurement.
{"formula": "AgCd2AlSe4", "space_group": "I-42m", "property": "vacancy", "of": {"defect": "Al vacancy", "charge": 0}, "method": {"name": "r²SCAN+rVV10 supercell, relaxed in a fixed cell", "program": "dft", "known_error": "In 25 pure metals the vacancy's energy was 0.3 eV from the measured one on average and up to 1.1 eV off, and five vacancies other than O's in compounds with a gap were 0.2 to 1.1 eV too low; no alloy or metallic compound was checked, and of magnetic compounds only two oxides, whose O vacancies were 0.3 and 0.9 eV too high."}, "notes": ["It is in a supercell of 64 atoms that repeats every 12.1 Å.", "In the compound the chemical potential of Al is at most its element's, and wherever it is lower, the vacancy costs less by as much.", "Only the neutral defect was calculated, though in a crystal with a gap a charged one may cost less.", "The remaining notes are on the crystal's structure and ground state.", "r²SCAN+rVV10 puts Cu's and Ag's filled d levels too high, so such a compound's gap is typically 0.6 to 1.1 eV too narrow, and can close."], "values": {"formation_energy_with_its_atom_put_in_its_element_eV": 4.98, "the_same_with_no_atom_moved_eV": 5.7, "element_as": "fcc Al (space group Fm-3m)", "change_of_net_moment_muB": 1.0}, "structure": {"cell": {"a": 6.048, "c": 11.497}, "sites": [["Ag", "2a", 0, 0, 0], ["Cd", "4d", 0, 0.5, 0.25], ["Al", "2b", 0, 0, 0.5], ["Se", "8i", 0.2317, 0.2317, 0.3836]], "relaxed_in": "r²SCAN+rVV10", "starting_structure": "a calculated one, made by putting other elements into a structure from the Materials Project or the Crystallography Open Database and relaxing it with the learned potential PET-OMat"}, "ground_state": {"method": "r²SCAN+rVV10", "program": "dft", "energy_above_hull_meV_per_atom": 0, "magnetic_order": "none"}, "notes_on_the_results": {"notes": ["Relaxing moves the nearest atoms: 4 Se by 0.23 to 0.51 Å inwards. The distances that shorten by 0.4 Å or more, to under 3.6 Å, are 1 Se–Se from 3.96 to 2.42 Å and 5 Se–Se from 3.89 to 3.46 Å.", "The crystal's gap in r²SCAN+rVV10 is 1.29 eV, and the vacancy leaves 1.0 empty states in it, about 0.4 eV above the valence band.", "A learned potential (PET-OMat) gave DFT its first guess. It also pushed the atoms around this vacancy to look for other minima, and the lowest that it reached in that way led DFT to the form that counts. Such a search can miss a still lower one. Three further starting structures for DFT had a new bond between two of the vacancy's anions, or one anion moved into the empty site. Those gave no clearly lower form. Also relaxed: the same site from its first guess, 0.38 eV higher (its largest move is Se's 0.28 Å); the same site from a starting structure with an anion in the empty site, 0.52 eV higher (its largest move is Se's 1.23 Å and its shortest new contact is Se–Se at 2.42 Å); the same site from a starting structure with bonded anions, 0.69 eV higher (its largest move is Se's 0.73 Å and its shortest new contact is Se–Se at 2.41 Å)."]}, "run_times": {"this_property": ["The learned potential PET-OMat, relaxations of a supercell with a vacancy (63 atoms, 1 defect position): 28 s on 16 vCPUs (AMD EPYC).", "r²SCAN+rVV10 relaxation in a fixed cell, 11 runs (9 k-points): from 55 s (63 atoms, 6 steps) to 5.7 min (63 atoms, 11 steps) on 16 vCPUs (Intel Xeon), summing to 25 min.", "r²SCAN+rVV10 single point, 12 runs (63 atoms, spin-polarised): from 66 s to 2.2 min (both of those: 9 k-points) on 16 vCPUs, summing to 19 min.", "r²SCAN+rVV10 single point, 2 runs (8 atoms): 8 s (72 k-points) and 12 s (128 k-points) on 4 vCPUs (Intel Xeon 6975P-C).", "Together these used 12 vCPU-hours.", "Its runs, timed or not, include those on the perfect crystal, but not any shared ones behind its element's energy."]}}